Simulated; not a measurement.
{"formula": "Sc4GaSiC2", "space_group": "P-6m2", "property": "orbital make-up of the electronic states", "method": {"name": "r²SCAN, with Löwdin's projections of the states", "program": "our DFT code", "known_error": "In our tests on 61 crystals, our DFT code and VASP agreed within 0.05 eV on a centre and 1 point on a share nine times in ten, but another choice of orbitals often changes a share by 10 to 60% of itself, and typically moves a centre by 0.1 eV, or by 0.3 for an early metal's d and 0.7 for a metal's p."}, "notes": ["Our DFT code projects the states on free atoms' orbitals, made orthogonal by Löwdin's method, and our own script averages over energy, so counts and shares are approximate.", "A shell's centre is the mean energy of the middle 80% of its filled states, over all its element's atoms, and its marks are the means around their 10% and 90% points. Its count includes its share of the bonds, so a formally empty shell has one too.", "Energies are from the Fermi level, and states are counted down to −17 eV. A shell may have gaps between its marks, so its centre is a mean and needn't be a level. Weight in a distant band can pull a mark far out, and the centre too.", "Densities of states are of both spins, and are converged to about 5%, except beside narrow peaks and in dips. Those at the Fermi level are averaged over about 0.1 eV, so beside a steep edge they take in its tail.", "The rest of the states lies in shells that aren't named, such as most elements' outer s, or in no orbital, as between the atoms. Most metals' empty p shells aren't projected on, so their neighbours' counts and shares take in part of that weight.", "The d shell of Sc is wide enough to take in part of the neighbours' states, so its weight in the filled states and at the Fermi level can be too high."], "structure": {"cell": {"a": 3.296, "c": 14.293}, "sites": [["Sc", "2g", 0, 0, 0.3423], ["Sc", "2h", "1/3", "2/3", 0.1691], ["Ga", "1a", 0, 0, 0], ["Si", "1d", "1/3", "2/3", 0.5], ["C", "2i", "2/3", "1/3", 0.256]], "relaxed_in": "r²SCAN", "starting_structure": "a calculated one from the Open Quantum Materials Database"}, "values": {"filled_shells": {"Sc 3d": {"electrons_per_atom": 1.7, "centre_eV": null, "lower_mark_eV": null, "upper_mark_eV": -0.5}, "Ga 4s": {"electrons_per_atom": 1.4, "centre_eV": -5.34, "lower_mark_eV": -7.5, "upper_mark_eV": -2.5}, "Ga 4p": {"electrons_per_atom": 2.3, "centre_eV": -1.49, "lower_mark_eV": null, "upper_mark_eV": -0.2}, "Si 3p": {"electrons_per_atom": 2.9, "centre_eV": -1.89, "lower_mark_eV": null, "upper_mark_eV": -0.7}, "C 2p": {"electrons_per_atom": 3.5, "centre_eV": -1.7, "lower_mark_eV": -3.0, "upper_mark_eV": -0.8}}, "states_at_the_fermi_level_per_eV_per_atom": 0.28, "mean_states_per_eV_per_atom_in_ranges_from_the_fermi_level": {"−1.5 to 0 eV": 0.82, "−0.3 to 0 eV": 0.58, "0 to 0.3 eV": 0.19, "0 to 1.5 eV": 0.32}, "shares_at_the_fermi_level_percent": {"Sc 3d": 42, "Ga 4p": 34, "Si 3p": 14, "C 2p": 3, "Ga 4s": 2, "the rest": 6}, "states_at_the_fermi_level_per_eV_per_atom_of_its_element": {"Sc 3d": 0.23, "Ga 4s": 0.053, "Ga 4p": 0.75, "Si 3p": 0.3, "C 2p": 0.032}}, "ground_state": {"method": "r²SCAN", "program": "our DFT code", "energy_above_hull_meV_per_atom": 94, "magnetic_order": "none"}, "notes_on_the_results": {"notes": ["Part of Sc 3d lies far down, among the s bands, which pull its lower mark down to −7.1 eV, and can pull its centre too, which comes out at −1.91 eV, so neither is given as a value.", "Part of Ga 4p lies far down, among the s bands, which pull its lower mark down to −5.8 eV, so that isn't given as a value.", "Part of Si 3p lies far down, among the s bands, which pull its lower mark down to −4.9 eV, so that isn't given as a value.", "Within 1.5 eV of the Fermi level the density of states, per eV and atom and averaged over about 0.1 eV, is highest (1.73) at −0.95 eV. It stays above half of that from −1.23 to −0.78 eV. Within 1.5 eV of the Fermi level it is lowest (0.18) at +0.20 eV."]}, "run_times": {"this_property": ["Our DFT code, r²SCAN single point with density of states (8 atoms, 432 k-points, 2,645-point k-mesh for the density of states): 36 s on 4 vCPUs (AMD EPYC)."]}}